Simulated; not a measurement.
{"formula": "SrSeF6", "space_group": "Fm-3m", "property": "band gap", "method": {"name": "HSE06, without phonons or spin–orbit coupling, but for the values that name the coupling", "program": "dft"}, "notes": ["The change that spin–orbit coupling makes to the gap is from HSE06 made self-consistent with it."], "structure": {"cell": {"a": 8.703}, "sites": [["Sr", "4a", 0, 0, 0], ["Se", "4b", 0.5, 0.5, 0.5], ["F", "24e", 0.2773, 0, 0]], "relaxed_in": "r²SCAN", "starting_structure": "a calculated one, made by putting other elements into a structure from the Materials Project or the Crystallography Open Database and relaxing it with the learned potential PET-OMat"}, "values": {"band_gap_eV": 5.94, "gap_type": "direct", "valence_top_at": "L", "conduction_bottom_at": "L", "least_direct_gap_eV": 5.94, "band_gap_with_spin_orbit_eV": 5.79, "least_direct_gap_with_spin_orbit_eV": 5.79}, "ground_state": {"method": "r²SCAN", "program": "dft", "energy_above_hull_meV_per_atom": 116, "band_gap_eV": 4.97, "magnetic_order": "none"}, "notes_on_the_results": {"on_the_method": {"known_error": "In our tests on ten ionic halides to which it gave 4 to 6 eV, HSE06 was 1.1 to 2.6 eV narrower than the measured band gap."}}, "run_times": {"this_property": ["HSE06 single point with band energies (8 atoms, 3×3×3 k-mesh, bands at 3 k-points): 6 s on 16 vCPUs (Intel Xeon 6975P-C).", "r²SCAN+SOC single point with band energies (8 atoms, 4×4×4 k-mesh, with a search for the band edges over many further k-points): 5 s on 16 vCPUs (AMD EPYC).", "HSE06+SOC single point with band energies (8 atoms, 3×3×3 k-mesh, bands at 1 k-point): 28 s on 16 vCPUs (Intel Xeon).", "Together these used 10 vCPU-minutes."]}}